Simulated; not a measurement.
{"formula": "K2SnAsH", "space_group": "P2_1/m", "property": "Mössbauer parameters", "of": {"nucleus": "119Sn"}, "method": {"name": "r²SCAN+rVV10", "program": "dft", "known_error": "In our tests its isomer shifts missed 27 measured ones by 0.12 mm/s on average, and its splittings were typically a quarter off, and too large for tin(II)."}, "notes": ["The parameters are for atoms at rest. Velocities are for the γ ray of 23.87 keV. The splitting has the sign of eQVzz, for the excited level's tabulated quadrupole moment Q of −132 mb (Stone, IAEA, INDC(NDS)-0833, 2021).", "The isomer shift is against CaSnO₃ or SnO₂, from the density at the nucleus by a straight line that is fitted to the measured shifts of 27 sites. How well it ranks similar crystals hasn't been tested.", "Spin–orbit coupling is left out, which can move the gradients at and beside Sn. In our tests it moved some heavy elements' by next to nothing, and Bi's in Bi₂Se₃ by over half."], "caution": "The crystal's structure or ground state is in some doubt; see the notes after the results.", "structure": {"cell": {"a": 6.665, "b": 4.111, "c": 10.526, "beta": 102.64}, "sites": [["K", "2e", 0.202, 0.25, 0.3999], ["K", "2e", 0.7175, 0.25, 0.9407], ["Sn", "2e", 0.681, 0.25, 0.3088], ["As", "2e", 0.1602, 0.25, 0.8022], ["H", "2e", 0.4174, 0.25, 0.2066]], "relaxed_in": "r²SCAN+rVV10", "starting_structure": "a calculated one from the Alexandria database"}, "values": {"sites": {"Sn": {"isomer_shift_mm_per_s": 2.17, "quadrupole_splitting_mm_per_s": 1.53, "Vzz_1e21_V_per_m2": -18.3, "asymmetry": 0.18, "Vzz_axis": "along c"}}}, "ground_state": {"method": "r²SCAN+rVV10", "program": "dft", "energy_above_hull_meV_per_atom": 0, "magnetic_order": "none"}, "notes_on_the_results": {"notes": ["By Löwdin's projections, Sn's valence shell holds 1.54 s and 2.65 p electrons, of which the p orbital along the axis of Vzz holds 1.15 electrons, and the two across it 0.75 each on average. These counts move charge from anions to cations, so they compare only between sites with like neighbours, and to about 0.03 electron. In our tests such counts followed large changes of a gradient, but not always those of about 10%. In a few test crystals an s electron was worth about +3.6 mm/s of shift, and a p electron −0.4.", "The remaining notes are on the crystal's structure and ground state.", "At its size, the gap in r²SCAN+rVV10 is typically 20 to 40% too narrow, by our tests, and can be under half the real one."]}, "run_times": {"this_property": ["r²SCAN+rVV10 single point with electric field gradients (10 atoms, 144 k-points): 8 s on 16 vCPUs (AMD EPYC).", "r²SCAN+rVV10 single point (10 atoms, 144 k-points): 10 s on 16 vCPUs (Intel Xeon).", "Together these used 4.8 vCPU-minutes."]}}